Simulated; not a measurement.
{"series": "Permittivity and gap: perovskite AZrO₃ with 1 Zn for A in 8 formula units, stress-free", "what_changes": "A", "about": "These values are gathered from the members' own records, and the series may have further members that aren't given here. A pair of members is compared in the methods that have both. The methods disagree on it if two put it in opposite orders, each by more than any stated margin, and it's otherwise too close to tell if one is within that margin. Signs are counted likewise. A percentage is null where the mean size is within the margin. Agreement between methods doesn't show that they're right.", "quantities": [{"quantity": "1000 over the mean static permittivity", "methods_and_checks": ["DFT in VASP at 0 K, in small ordered cells, from structures that the learned potential PET-MAD proposed. Each functional has its own relaxations. A ferroelectric cell's permittivity is that of one frozen domain. So a dopant or strain that makes it more polar can lower it here, and yet raise it at room temperature, by bringing the Curie point nearer. No such permittivity has a check against measurements. Of the checks against measurements that bear on such cells, r²SCAN+rVV10 passed 2 and missed 1, as the members' records say. It missed the check of changes with doping and alloying. A doped cell is one arrangement in one shape of cell, either of which can decide the sign of a change."], "members": [{"member": "Ba", "note": "By formal charges, its ions' shifts give a polarisation in µC/cm² of 15.9 in r²SCAN+rVV10, 16.5 in PBEsol and 16.7 in the LDA. Its own record lists a doubt.", "r²SCAN+rVV10": 29.1, "PBEsol": 26.2, "LDA": 28.9}, {"member": "Sr", "note": "By formal charges, its ions' shifts give a polarisation in µC/cm² of 14.5 in r²SCAN+rVV10, 15.3 in PBEsol and 15.6 in the LDA. Its own record lists a doubt.", "r²SCAN+rVV10": 32.9, "PBEsol": 30.8, "LDA": 34.5}], "agreement": {"margin": 0.5, "all methods": {"on_each_member's_sign": {"agree": 2, "disagree": 0}, "on_each_pair's_order": {"agree": 1, "disagree": 0}}, "PBEsol against r²SCAN+rVV10": {"on_each_member's_sign": {"agree": 2, "disagree": 0}, "on_each_pair's_order": {"agree": 1, "disagree": 0}, "mean_difference": -2.5, "mean_absolute_difference_as_percent_of_the_mean_size": 8.1, "mean_absolute_difference_in_changes_between_members_as_percent_of_their_mean_size": 21.1}, "LDA against r²SCAN+rVV10": {"on_each_member's_sign": {"agree": 2, "disagree": 0}, "on_each_pair's_order": {"agree": 1, "disagree": 0}, "mean_difference": 0.7, "mean_absolute_difference_as_percent_of_the_mean_size": 2.9, "mean_absolute_difference_in_changes_between_members_as_percent_of_their_mean_size": 47.4}}}, {"quantity": "the permittivity between fields of ±1 MV/cm along the most polarisable axis", "methods_and_checks": ["DFT in VASP at 0 K, in small ordered cells, from structures that the learned potential PET-MAD proposed. Each functional has its own relaxations. For such cells it has no check against measurements. A doped cell is one arrangement in one shape of cell, either of which can decide the sign of a change."], "members": [{"member": "Ba", "note": "Its own record lists a doubt.", "r²SCAN+rVV10": 34.5, "PBEsol": 38.9, "LDA": 35.3}, {"member": "Sr", "note": "Its own record lists a doubt.", "r²SCAN+rVV10": 30.8, "PBEsol": 33.1, "LDA": 29.3}], "agreement": {"margin": 1.0, "all methods": {"on_each_member's_sign": {"agree": 2, "disagree": 0}, "on_each_pair's_order": {"agree": 1, "disagree": 0}}, "PBEsol against r²SCAN+rVV10": {"on_each_member's_sign": {"agree": 2, "disagree": 0}, "on_each_pair's_order": {"agree": 1, "disagree": 0}, "mean_difference": 3.35, "mean_absolute_difference_as_percent_of_the_mean_size": 10.3, "mean_absolute_difference_in_changes_between_members_as_percent_of_their_mean_size": 56.8}, "LDA against r²SCAN+rVV10": {"on_each_member's_sign": {"agree": 2, "disagree": 0}, "on_each_pair's_order": {"agree": 1, "disagree": 0}, "mean_difference": -0.35, "mean_absolute_difference_as_percent_of_the_mean_size": 3.5, "mean_absolute_difference_in_changes_between_members_as_percent_of_their_mean_size": 62.2}}}, {"quantity": "the gap, in eV", "methods_and_checks": ["DFT in VASP at 0 K, in small ordered cells, from structures that the learned potential PET-MAD proposed. Each functional has its own relaxations, but for the hybrids and any G₀W₀, which are on the r²SCAN+rVV10 structures. Of the checks against measurements that bear on such cells, HSE06 passed 1 and missed none, as the members' records say. A doped cell is one arrangement in one shape of cell, either of which can decide the sign of a change."], "members": [{"member": "Ba", "note": "Its own record lists a doubt.", "r²SCAN+rVV10": 3.88, "PBEsol": 3.37, "LDA": 3.4, "HSE06": 4.92, "dielectric-dependent hybrid": 5.24}, {"member": "Sr", "note": "Its own record lists a doubt.", "r²SCAN+rVV10": 4.29, "PBEsol": 3.76, "LDA": 3.81, "HSE06": 5.36, "dielectric-dependent hybrid": 5.77}], "agreement": {"margin": 0.02, "all methods": {"on_each_member's_sign": {"agree": 2, "disagree": 0}, "on_each_pair's_order": {"agree": 1, "disagree": 0}}, "PBEsol against r²SCAN+rVV10": {"on_each_member's_sign": {"agree": 2, "disagree": 0}, "on_each_pair's_order": {"agree": 1, "disagree": 0}, "mean_difference": -0.52, "mean_absolute_difference_as_percent_of_the_mean_size": 12.7, "mean_absolute_difference_in_changes_between_members_as_percent_of_their_mean_size": 4.9}, "LDA against r²SCAN+rVV10": {"on_each_member's_sign": {"agree": 2, "disagree": 0}, "on_each_pair's_order": {"agree": 1, "disagree": 0}, "mean_difference": -0.48, "mean_absolute_difference_as_percent_of_the_mean_size": 11.8, "mean_absolute_difference_in_changes_between_members_as_percent_of_their_mean_size": 0.0}, "HSE06 against r²SCAN+rVV10": {"on_each_member's_sign": {"agree": 2, "disagree": 0}, "on_each_pair's_order": {"agree": 1, "disagree": 0}, "mean_difference": 1.06, "mean_absolute_difference_as_percent_of_the_mean_size": 25.8, "mean_absolute_difference_in_changes_between_members_as_percent_of_their_mean_size": 7.3}, "dielectric-dependent hybrid against r²SCAN+rVV10": {"on_each_member's_sign": {"agree": 2, "disagree": 0}, "on_each_pair's_order": {"agree": 1, "disagree": 0}, "mean_difference": 1.42, "mean_absolute_difference_as_percent_of_the_mean_size": 34.8, "mean_absolute_difference_in_changes_between_members_as_percent_of_their_mean_size": 29.3}}}]}